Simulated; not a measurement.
{"formula": "KNa2BS3", "space_group": "Pmmn", "property": "effective masses", "method": {"name": "r²SCAN+rVV10 without spin–orbit coupling or phonons, as the bare bands' conductivity masses, averaged over each edge's carriers at 300 K", "program": "The DFT code and BoltzTraP2 26.3.1", "known_error": "In our tests against HSE06 with spin–orbit coupling, r²SCAN's mean masses were 8% off for the electrons of 12 semiconductors and 13% off for the holes of nine, which were mostly too light."}, "notes": ["A carrier's mass is the harmonic mean over directions.", "The distance to the next band is the least at one k-point, among the states within 0.1 eV of the edge.", "Coordinates of k are in the reciprocal axes of the conventional cell.", "The remaining notes are on the crystal's structure and ground state.", "The gap in r²SCAN+rVV10 is typically 20 to 30% too narrow, by our tests."], "values": {"electron_mass_mₑ": 1.5, "electron_masses_by_direction_mₑ": {"along a": 0.75, "along c": 2.5, "along b": 4.4}, "electron_density_of_states_mass_mₑ": 2.8, "effective_density_of_conduction_states_at_300_K_per_cm3": 1.2e+20, "conduction_bottom_at": "near k = (0, 0.23, 0)", "distance_to_the_next_conduction_band_eV": 0.0, "hole_mass_mₑ": 1.2, "hole_masses_by_direction_mₑ": {"along a": 0.77, "along c": 0.98, "along b": 6.2}, "hole_density_of_states_mass_mₑ": 1.5, "effective_density_of_valence_states_at_300_K_per_cm3": 4.8e+19, "valence_top_at": "zone-boundary point k = (0, 0, 0.5)", "distance_to_the_next_valence_band_eV": 0.05}, "structure": {"origin_choice": 2, "cell": {"a": 6.79, "b": 7.239, "c": 6.785}, "sites": [["K", "2a", 0.25, 0.25, 0.0513], ["Na", "4e", 0.25, 0.5324, 0.6134], ["B", "2b", 0.25, 0.75, 0.2135], ["S", "2b", 0.25, 0.75, 0.9461], ["S", "4f", 0.5194, 0.25, 0.6467]], "relaxed_in": "r²SCAN+rVV10", "starting_structure": "a calculated one, made by putting other elements into a structure from the Materials Project or the Crystallography Open Database and relaxing it with the learned potential PET-OMat"}, "ground_state": {"method": "r²SCAN+rVV10", "program": "dft", "energy_above_hull_meV_per_atom": 34, "magnetic_order": "none"}, "run_times": {"this_property": ["r²SCAN+rVV10 single point with band energies, 6 runs (14 atoms, 36 k-points): from 7 s (bands at 36 k-points) to 23 s (bands at 320 k-points) on 16 vCPUs (Intel Xeon), summing to 79 s.", "BoltzTraP2, band interpolation and Boltzmann transport (14 atoms, 4 bands, 497 irreducible k-points): 11 s on 4 vCPUs (AMD EPYC).", "Together these used 22 vCPU-minutes."]}}